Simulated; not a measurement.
{"conductor": "Rh (fcc)", "boundary": "Σ5 (310)[001] symmetric tilt boundary", "disorientation_deg": 36.9, "guest": "Cl", "series": ["The resistance that guests add to the Σ5 (310)[001] symmetric tilt boundary of Rh (fcc)", "The resistance that Cl adds to conductors' grain boundaries"], "method": "Landauer transmission at zero bias between two semi-infinite perfect crystals, from plane-wave PAW DFT in our DFT code, in r²SCAN, PBEsol and LAK (the meta-GGA of Lebeda, Aschebrock and Kümmel), all on one structure. The junction's potential comes from a slab of 80 atoms, with about 15 Å or more of each crystal, k-points that span 38 Å or more, a Gaussian smearing of 0.1 eV and no search for lower electronic states. Each crystal's potential comes from a bulk run of its own. The plane waves fade out smoothly around 450 eV in r²SCAN, 390 eV in PBEsol and 570 eV in LAK. The conductance per area, G, is averaged over the electrons' energies at 300 K, with the atoms at rest, and is summed over 553 inequivalent k-points in r²SCAN, which the program refined. With G₁ and G₂ the perfect crystals' ballistic conductances, the specific resistance is 1/G − (1/G₁ + 1/G₂)/2, a formula that takes the arriving electrons' directions to be randomised. 1 fΩ m² is 10⁻¹⁵ Ω m². Those sizes and methods are of the cell with 4.38 guests per nm². The clean boundary has the same cutoffs, in its own repeat.", "structure_found_by": "The clean boundary is flat, ordered and at 0 K. 3,467 trials on interatomic potentials, ranked by the learned potential PET-MAD, proposed its forms. r²SCAN relaxed the best in a periodic bicrystal, whose boundaries are about 12 Å apart, and this is the lowest that ended soundly, or the simplest that ties with it. It was then set between two perfect crystals at r²SCAN's lattice, which were held at the offset of that bicrystal's grains, and r²SCAN relaxed the 18 Å between them again, in a slab with about 7 Å or more of each. At 1.09 guests per nm², a learned potential proposed the guest's sites, r²SCAN relaxed 7 of them, and the lowest sound one was taken. Each denser cell starts from that site in a smaller repeat, with no new search, so it needn't be the lowest form at its coverage, and whether it would form wasn't calculated. Every cell was relaxed as a bicrystal with guests at one of its two boundaries, whose grains could part and slide, and then between perfect crystals as the clean one was. The guests are an ordered array, and not a random one. The dilute guest had no moment over 0.1 μB, so no cell has spin.", "tests": "On 15 ordered grain boundaries in 11 conductors, 25 Å of each crystal in the slab changed the resistance by at most 0.5%. Relaxing a region about 10 Å thicker around each of those boundaries changed its resistance by at most 2%. As a second code, SIESTA with TBtrans repeated 200 of our smaller ordered boundaries in PBEsol, on the same structures and by the same formula. Of those, 95 had a guest, and 183 were drawn at random. It gave no result on 2 more. Our DFT code's whole resistance differed from SIESTA's by a median 1.3%, and by at most 20%. In seven null tests, in which the guest was the host's own atom in a shaken supercell, the resistance came within 1.5% of the clean boundary's, and our margin for a real change is twice that. Without the refined run, what the guests add in the main method moved by a median 0.2% of the clean boundary's resistance, and by at most 3%, in 51 cells of 19 cases. A null test at copper's coherent twin was then 3.6% off, so without that run the margin is 7% at a boundary that reflects under a tenth.", "lab_check": "We found no usable measurement of what a known amount of an impurity adds to a boundary's resistance. On elemental metals' clean boundaries this method missed its lab check, as in earlier studies, since real polycrystals resisted up to several times as much.", "the_dilute_site": {"about": "In r²SCAN, PBEsol and RPBE, on r²SCAN's structures, scaled to each method's lattice, at a fixed length and at 0 K. A negative energy favours the boundary over the guest's lowest site in the bulk. In 20 tests, twice the area moved such an energy by about 0.04 eV on average (3 to 6% of the mean size), and by 0.2 eV at most. The lab check above isn't of these energies.", "sort": "in place of Rh", "distance_from_the_boundary's_plane_A": 0.4, "segregation_energy_eV": {"r²SCAN": -1.62, "PBEsol": -1.55, "RPBE": -1.46}}, "by_coverage": [{"guests_per_nm2": 1.09, "guests'_spacing_along_their_rows_and_between_those_A": [9.7, 9.5], "doubts": ["Some of these results are doubtful; see the notes after them."], "results": {"r²SCAN": {"specific_resistance_fOhm_m2": 0.511, "conductance_per_fOhm_m2": 1.071, "perfect_crystal's_ballistic_conductance_per_fOhm_m2": 2.37, "percent_of_channels_reflected": 54.7, "program's_estimate_of_the_k_sum's_error_in_the_conductance_percent": 0.9}, "PBEsol": {"specific_resistance_fOhm_m2": 0.52, "conductance_per_fOhm_m2": 1.058, "perfect_crystal's_ballistic_conductance_per_fOhm_m2": 2.35, "percent_of_channels_reflected": 55.0, "program's_estimate_of_the_k_sum's_error_in_the_conductance_percent": 0.9}, "LAK": {"specific_resistance_fOhm_m2": 0.503, "conductance_per_fOhm_m2": 1.084, "perfect_crystal's_ballistic_conductance_per_fOhm_m2": 2.38, "percent_of_channels_reflected": 54.5, "program's_estimate_of_the_k_sum's_error_in_the_conductance_percent": 0.9}}, "clean_boundary's_specific_resistance_fOhm_m2": {"r²SCAN": 0.525, "PBEsol": 0.543, "LAK": 0.502}, "added_resistance_fOhm_m2": {"r²SCAN": -0.013, "PBEsol": -0.024, "LAK": 0.0}, "added_as_percent_of_the_clean": {"r²SCAN": -3, "PBEsol": -4, "LAK": 0}, "agreement": "The change is within our margin of 3% in some of the methods.", "in_r²SCAN": {"guest's_neighbours_within_1.25_times_its_shortest_bonds_A": {"Rh": [2.34, 2.35, 2.38, 2.41, 2.87]}, "widening_over_the_clean_boundary_A": 0.02, "grains'_slide_from_the_start_A": 0.39, "largest_change_in_a_distance_under_3.5_A_from_the_start_A": 0.42, "guest's_Bader_charge_e": -0.44}, "notes_on_the_results": {"doubts": ["From its start at the searched site the grains slid by 0.4 Å, and neighbours' distances changed by up to 0.4 Å. So the boundary has changed its form, and the added resistance includes that.", "In r²SCAN and PBEsol and LAK this cell or the clean one lacks the second, refined self-consistent run, so their difference is less sure.", "In the transmission's longer slab r²SCAN leaves a force of 0.12 eV/Å on a relaxed atom."]}}, {"guests_per_nm2": 4.38, "guests'_spacing_along_their_rows_and_between_those_A": [3.8, 6.0], "doubts": ["Some of these results are doubtful; see the notes after them."], "results": {"r²SCAN": {"specific_resistance_fOhm_m2": 0.603, "conductance_per_fOhm_m2": 0.9743, "perfect_crystal's_ballistic_conductance_per_fOhm_m2": 2.36, "percent_of_channels_reflected": 58.8, "program's_estimate_of_the_k_sum's_error_in_the_conductance_percent": 0.8}, "PBEsol": {"specific_resistance_fOhm_m2": 0.585, "conductance_per_fOhm_m2": 0.989, "perfect_crystal's_ballistic_conductance_per_fOhm_m2": 2.35, "percent_of_channels_reflected": 57.9, "program's_estimate_of_the_k_sum's_error_in_the_conductance_percent": 0.8}, "LAK": {"specific_resistance_fOhm_m2": 0.62, "conductance_per_fOhm_m2": 0.9623, "perfect_crystal's_ballistic_conductance_per_fOhm_m2": 2.38, "percent_of_channels_reflected": 59.6, "program's_estimate_of_the_k_sum's_error_in_the_conductance_percent": 0.8}}, "clean_boundary's_specific_resistance_fOhm_m2": {"r²SCAN": 0.525, "PBEsol": 0.543, "LAK": 0.502}, "added_resistance_fOhm_m2": {"r²SCAN": 0.079, "PBEsol": 0.042, "LAK": 0.117}, "added_as_percent_of_the_clean": {"r²SCAN": 15, "PBEsol": 8, "LAK": 23}, "agreement": "All 3 methods with a value have it raise the resistance, by 8% to 23%.", "in_r²SCAN": {"guest's_neighbours_within_1.25_times_its_shortest_bonds_A": {"Rh": [2.34, 2.35, 2.36, 2.37]}, "widening_over_the_clean_boundary_A": 0.13, "grains'_slide_from_the_start_A": 1.21, "largest_change_in_a_distance_under_3.5_A_from_the_start_A": 0.78, "guest's_Bader_charge_e": -0.44}, "notes_on_the_results": {"doubts": ["From its start at the searched site the grains slid by 1.2 Å, and neighbours' distances changed by up to 0.8 Å. So the boundary has changed its form, and the added resistance includes that.", "The methods differ by more than twofold on what the guest adds, so its size is unsettled.", "In r²SCAN and PBEsol and LAK this cell or the clean one lacks the second, refined self-consistent run, so their difference is less sure.", "In the transmission's longer slab r²SCAN leaves a force of 0.12 eV/Å on a relaxed atom."]}}], "the_boundary": {"about": "In r²SCAN, for the clean boundary in the periodic bicrystal. A bond joins atoms within 3.24 Å. An atom is disturbed if its neighbours lie, as a root mean square, over a tenth of the shortest bond from their places in either grain.", "lattice_constants_A": [3.801, 3.801, 3.801], "energy_J_m2": 1.458, "excess_volume_A3_per_A2": 0.35, "repeat's_area_A2": 22.8, "the_boundary's_plane_is": "a glide plane", "disturbed_atoms_per_nm2": 35.0, "net_bonds_missing_per_nm2": 26.3, "shortest_distances_A": {"bicrystal": {"Rh–Rh": 2.45}, "bulk": {"Rh–Rh": 2.69}}}, "structure_at_4.38_guests_per_nm2": {"guest's_place_among_the_atoms_between_counted_from_0": 14, "repeat_in_the_plane_A": [[3.8006, 0.0, 0.0], [0.0, 6.0093, 0.0]], "lower_crystal": {"fills_the_heights_below_A": 2.574, "vectors_A": [[-3.8006, 0.0, 0.0], [0.0, -6.0093, 0.0], [1.9003, -1.8028, 0.6009]], "atoms_A": [["Rh", 0.009, 4.531, 5.879]]}, "atoms_between_A": [["Rh", 1.908, 1.521, 2.883], ["Rh", 0.008, 5.729, 3.476], ["Rh", 1.906, 3.922, 4.085], ["Rh", 0.012, 2.128, 4.672], ["Rh", 1.909, 0.323, 5.274], ["Rh", 0.005, 4.527, 5.893], ["Rh", 1.912, 2.726, 6.481], ["Rh", 0.009, 0.925, 7.065], ["Rh", 1.914, 5.135, 7.671], ["Rh", -0.001, 3.316, 8.299], ["Rh", 1.903, 1.529, 8.883], ["Rh", 3.767, 5.763, 9.418], ["Rh", 1.956, 3.847, 10.116], ["Rh", 0.016, 2.122, 10.668], ["Cl", 0.973, 5.438, 11.532], ["Rh", 1.936, 2.121, 12.395], ["Rh", -0.004, 3.846, 12.948], ["Rh", 1.986, 5.761, 13.646], ["Rh", 0.048, 1.526, 14.178], ["Rh", 1.954, 3.313, 14.765], ["Rh", 0.038, 5.132, 15.391], ["Rh", 1.942, 0.922, 16.0], ["Rh", 0.04, 2.724, 16.581], ["Rh", 1.948, 4.525, 17.169], ["Rh", 0.043, 0.318, 17.791], ["Rh", 1.94, 2.122, 18.389], ["Rh", 0.047, 3.916, 18.979], ["Rh", 1.945, 5.725, 19.585], ["Rh", 0.045, 1.519, 20.19], ["Rh", 1.944, 3.323, 20.783]], "upper_crystal": {"fills_the_heights_above_A": 21.088, "vectors_A": [[3.8006, 0.0, 0.0], [0.0, 6.0093, 0.0], [-1.9003, 1.8028, 0.6009]], "atoms_A": [["Rh", 0.044, 0.32, 17.783]]}}, "run_times": ["r²SCAN relaxation between two leads, in our DFT code (54 atoms): 8 s on one H200.", "r²SCAN relaxation of a bicrystal and its third vector, in our DFT code, 2 runs (152 atoms): 262 to 269 s each on 32 vCPUs (AMD EPYC, Intel Xeon).", "r²SCAN relaxation between two leads, in our DFT code (216 atoms): 325 s on 32 vCPUs (AMD EPYC).", "r²SCAN transmission in our DFT code, 3 runs (80 to 320 atoms): 40 to 473 s each on one H100.", "PBEsol transmission in our DFT code, 3 runs (80 to 320 atoms): 37 to 385 s each on one H100.", "LAK transmission in our DFT code, 3 runs (80 to 320 atoms): 40 to 546 s each on one H100.", "r²SCAN relaxation of a bicrystal and its third vector, in our DFT code, 2 runs (38 atoms): 18 to 196 s each on 16 vCPUs (AMD EPYC, Intel Xeon Platinum 8375C).", "r²SCAN relaxation between two leads, in our DFT code (54 atoms): 10 s on one H100."]}